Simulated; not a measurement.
{"formula": "Pb2Cu(OH)4Cl2", "space_group": "P4mm", "property": "electric field gradients and quadrupole couplings", "method": {"name": "r²SCAN+U+rVV10 (U = 3 eV on Cu)", "program": "dft", "known_error": "In our tests on 74 crystals, none a known magnet or with a U, 83 quadrupole couplings lay typically 10% from the measured ones, but small ones can be far off, and in four salts with nearly degenerate d orbitals Fe's Mössbauer splittings were mostly 1.6 to 3 times too large."}, "notes": ["The gradients are for atoms at rest. Vzz is the tensor's principal value of largest size. A coupling is the size of eQVzz/h, for the isotope's tabulated quadrupole moment Q (Stone, IAEA, INDC(NDS)-0833, 2021). A site's number counts its element's sites in the structure's order.", "Spin–orbit coupling is left out, which can move the gradients at and beside Pb. In our tests it moved some heavy elements' by next to nothing, and Bi's in Bi₂Se₃ by over half.", "We haven't compared a gradient at Pb with measurement, so the known error doesn't cover it.", "The gradients are those of the magnetic state, whose order, uneven filling of the orbitals or slight distortion can give a site a gradient or an asymmetry that the structure's symmetry forbids. Where it makes a site's atoms differ, the largest is given. An NQR line leaves out the hyperfine field of that order, which would split it.", "Our tests had no ²H. Where water or a CH₃, NH₃ or NH₄ group turns, a measured coupling is an average, and can be far smaller.", "The remaining notes are on the crystal's structure and ground state.", "In our tests on ten oxides and oxychlorides of divalent Cu, the gap in r²SCAN with a U missed measured ones by 0.4 eV on average, and was from 1.0 too narrow to 0.4 too wide.", "r²SCAN+U+rVV10 can choose the wrong magnetic order, or give one to a crystal that really has none.", "Where Cu is beyond divalent, the gap and the moments can be false: r²SCAN with a U gave both to LaCuO₃, whose films are paramagnetic metals (Wang et al., arXiv:2504.07369, 2025)."], "caution": "The crystal's structure or ground state is in some doubt; see the notes after the results.", "structure": {"cell": {"a": 5.846, "c": 5.44}, "sites": [["Pb", "2c", 0.5, 0, 0], ["Cu", "1a", 0, 0, 0.3027], ["O", "4d", 0.2352, 0.2352, 0.241], ["H", "4d", 0.3007, 0.3007, 0.3893], ["Cl", "1a", 0, 0, 0.7629], ["Cl", "1b", 0.5, 0.5, 0.6934]], "relaxed_in": "r²SCAN+U+rVV10 (U = 3 eV on Cu)", "starting_structure": "a measured one from the Crystallography Open Database"}, "values": {"sites": {"Pb": {"Vzz_1e21_V_per_m2": -11.3, "asymmetry": 0.39}, "Cu": {"Vzz_1e21_V_per_m2": -15.8, "asymmetry": 0.0, "Vzz_axis": "along c", "isotope": "63Cu", "quadrupole_coupling_size_MHz": 84.2, "highest_NQR_line_MHz": 42.1}, "O": {"Vzz_1e21_V_per_m2": 10.1, "asymmetry": 0.18, "isotope": "17O", "quadrupole_coupling_size_MHz": 6.27, "highest_NQR_line_MHz": 1.87}, "H": {"Vzz_1e21_V_per_m2": 4.0, "asymmetry": 0.0, "isotope": "2H", "quadrupole_coupling_size_MHz": 0.276, "highest_NQR_line_MHz": 0.207}, "Cl1": {"Vzz_1e21_V_per_m2": 2.42, "asymmetry": 0.0, "isotope": "35Cl", "quadrupole_coupling_size_MHz": 4.78, "highest_NQR_line_MHz": 2.39}, "Cl2": {"Vzz_1e21_V_per_m2": -0.038, "asymmetry": 0.0, "isotope": "35Cl", "quadrupole_coupling_size_MHz": 0.075, "highest_NQR_line_MHz": 0.037}}}, "ground_state": {"method": "r²SCAN+U+rVV10", "program": "dft", "energy_above_hull_meV_per_atom": 0, "magnetic_order": "antiferromagnetic"}, "notes_on_the_results": {"notes": ["By Löwdin's projections, Cu's d orbitals hold 9.27 electrons, and dxy + dx²−y² − (dxz + dyz)/2 − dz² is −0.67, with z along the axis of Vzz. These counts move charge from anions to cations, so they compare only between sites with like neighbours, and to about 0.03 electron. A positive imbalance makes Vzz more positive, but uneven p orbitals, which aren't counted, often outweigh it.", "The remaining notes are on the crystal's structure and ground state.", "The electrons with a U may settle in several states, and this is the lowest that a search found in this cell."]}, "run_times": {"this_property": ["r²SCAN+U+rVV10 single point with electric field gradients (26 atoms, 5×5×5 k-mesh, spin-polarised): 28 s on 16 vCPUs (AMD EPYC).", "r²SCAN+U+rVV10 single point (26 atoms, 5×5×5 k-mesh, spin-polarised): 32 s on 16 vCPUs (AMD EPYC).", "Together these used 16 vCPU-minutes."]}}